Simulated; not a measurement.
{"step": "Ti(NH)I4* + H* → Ti(NH)I3* + HI*", "face": "TiN(100)", "about": "Part of a network of reactions for the thermal atomic layer deposition of TiN on itself. The slab was cut from the crystal at rev-vdW-DF2's lattice (a = 4.230 Å), and is 6.4 Å thick, with its lowest 50% of atoms held and N and Ti outermost. In rev-vdW-DF2 it had the lowest surface energy of 6 endings with the film's own formula, of 6 low-index faces that aren't polar, each in its smallest cell. In rev-vdW-DF2's tests of this slab with Cl, CO and an adatom, a finer k-mesh than the energies' moved an energy of adsorption by up to 0.03 eV (1.4%), a wider cell (where the site was the same) by 0.010 eV (0.5%), and more held layers by 0.12 eV (6.2%), where the percentages are of those energies' mean size. Its low work function can bring the program's warning of density in the vacuum, but 7.5 Å more vacuum moved the energies of NH₃, NH₂ and Br by under 0.001 eV (0.1% of their binding). Vibrations are taken on a rigid slab, so by the reduced mass the stretch of a bond to one of its N, other than H's, can be a quarter or more too low.", "method": "Plane-wave PAW DFT in our DFT code. rev-vdW-DF2 made the structures and vibrations, from starts that learned potentials proposed, and r²SCAN+rVV10, optB88-vdW and RPBE are single points on those structures. optB88-vdW is close kin to rev-vdW-DF2, so their agreement shows little, and RPBE has no dispersion, so it binds large fragments too weakly. A star marks what is adsorbed. Each fragment is alone in its cell on a clean face, where a film that grows is crowded and rough. Energies are electronic, with no zero-point energy unless they say so. The slab is Ti48N48, with its lowest 48 atoms held, in a cell of 1.07 nm² by 25 Å, with a dipole correction. Its k-mesh is 2×2 shifted for structures and 3×3 for energies, which are extrapolated from a Gaussian smearing of 0.2 eV. Each energy had a search for lower electronic states. rev-vdW-DF2's also tested for a magnet, and the other methods have spin only where it found one. Wavenumbers are with the slab held still, so by the reduced mass the stretch of a bond to one of its atoms is too low, by up to about half where that atom is much the lighter. Reactants and products are each at their lowest found, and apart, from runs that aren't among those timed here. Atoms count as bonded within 1.22 times the sum of their covalent radii plus 0.1 Å, and hollows of different stacking aren't told apart.", "search": "The learned potential PET-MAD began 36 scans and 80 guesses with the bonds half made, and refined the lowest, which it also tried at 24 other places. Another learned potential climbed from 32 copies of the lowest tops. DFT tried 1 of the lowest paths, and a lower one may exist. Moves between sites and conformers are taken to be faster than the step. One calculator jumped between all these structures, which is the likely cause of any warning on its trajectory's energy.", "known_errors": ["Against 15 barriers of small molecules on Ru, Rh, Ir and NiAl, derived from measurements (three are those of functionals that match molecular beams, one of them RPBE), the mean absolute error was 0.41 eV (46% of the mean size) in rev-vdW-DF2, 0.50 (55%) in r²SCAN+rVV10, 0.35 (39%) in optB88-vdW and 0.16 (18%) in RPBE. On average rev-vdW-DF2 put the 7 from the gas 0.56 eV (77%) too low, the 5 splittings on the surface 0.29 eV (31%) too low and the 3 recombinations 0.28 eV (22%) too high. In rev-vdW-DF2, 29 differences between them of over 0.2 eV (0.87 on average) were 58% off, and 86% had the right sign. So rev-vdW-DF2 missed our pass mark (0.2 eV and 25%, with differences under 50% off and 85% right in sign). RPBE met it. Trends between faces are barely tested. No measured case had a halogen, a precursor or a large ligand, or was on Mo or a silicide.", "In all 26 whole reactions that were checked against tabulated enthalpies (of metal halides, carbonyls and RuO₄), all four methods put the way from the gaseous precursor to the film too far uphill, by a mean 1.6 to 1.9 eV a molecule (47% to 57% of the mean size). Their spread doesn't show this error, and how it's shared among the steps is unknown.", "A random 162 steps were searched again on PET-MAD alone, about three times as hard and from another seed. In rev-vdW-DF2 its top was over 0.1 eV lower (about 14% of a typical barrier) in 24, and that much higher in 11. Only 10 of the lower ones were converged saddles that lead to the products, and those were at most 0.5 eV lower.", "As a test of the program alone, VASP made r²SCAN+rVV10 single points on the same structures for 1099 steps of smaller fragments without spin. Its barriers differed from our DFT code's by a mean 0.004 eV (0.6% of their mean size), and by at most 0.03."], "outcome": "The top is a saddle that was converged on DFT's forces, with a negative curvature along its mode. DFT relaxations from its two sides gave the structures before and after it. Those could stop at 0.05 eV/Å, so either may be a shelf and no true minimum.", "top_above_the_reactants_eV": {"rev-vdW-DF2": 1.18, "r²SCAN+rVV10": 1.47, "optB88-vdW": 1.3, "RPBE": 1.22, "range": "0.29 eV, 22% of their mean size (0.29 eV without RPBE)"}, "reaction_energy_eV": {"rev-vdW-DF2": 0.13, "r²SCAN+rVV10": 0.37, "optB88-vdW": 0.24, "RPBE": 0.2, "range": "0.24 eV, 102% of their mean size (0.24 eV without RPBE)", "signs": "agree"}, "rates": {"about": "By transition-state theory, at kT/h over the highest in free energy of the top and the two sides, with no tunnelling, diffusion or count of equivalent paths. Where two fragments meet, a constant is per site, and is to be multiplied by both coverages. The adsorbate's atoms vibrate harmonically on a rigid slab, with imaginary modes and those under 50 cm⁻¹ raised to that, which understates the entropy of what is loosely bound.", "°C": [200, 300, 400], "forward": {"rev-vdW-DF2_zero_point_change_to_the_top_eV": -0.03, "rev-vdW-DF2_prefactor_over_the_top_at_300_°C_per_s": "9.6e+12", "log10_rate_constant_per_s": {"rev-vdW-DF2": [0.7, 2.9, 4.4], "r²SCAN+rVV10": [-2.4, 0.3, 2.2], "optB88-vdW": [-0.6, 1.8, 3.5], "RPBE": [0.3, 2.5, 4.1], "range": [3.1, 2.6, 2.2], "range_without_RPBE": [3.1, 2.6, 2.2]}}, "backward": {"rev-vdW-DF2_zero_point_change_to_the_top_eV": -0.04, "rev-vdW-DF2_prefactor_over_the_top_at_300_°C_per_s": "2.4e+12", "log10_rate_constant_per_s": {"rev-vdW-DF2": [1.6, 3.5, 4.8], "r²SCAN+rVV10": [1.1, 3.1, 4.5], "optB88-vdW": [1.5, 3.4, 4.7], "RPBE": [1.9, 3.8, 5.0], "range": [0.8, 0.7, 0.5], "range_without_RPBE": [0.5, 0.4, 0.3]}}}, "in_rev-vdW-DF2": {"apart": {"Ti(NH)I4*": "Ti to 1 N and 3 Ti; I to 1 Ti (×3); N to 1 Ti", "H*": "H to 1 Ti", "Ti(NH)I3*": "Ti to 1 N and 4 Ti; I to 1 Ti (×3); N to 1 Ti", "HI*": "I to 1 Ti"}, "along_the_path": {"before": {"eV_against_the_top_on_the_structures_mesh": -0.73, "parting_Ti1–I3_Å": 2.83, "forming_I3–H8_Å": 2.36, "bonded": "Ti to 1 N and 3 Ti; I to 1 Ti (×3); N to 1 Ti; H to 1 N"}, "top": {"eV_against_the_top_on_the_structures_mesh": 0.0, "parting_Ti1–I3_Å": 3.18, "forming_I3–H8_Å": 1.72, "bonded": "Ti to 1 N and 4 Ti; I to 1 Ti (×3); N to 1 Ti"}, "after": {"eV_against_the_top_on_the_structures_mesh": -0.11, "parting_Ti1–I3_Å": 3.75, "forming_I3–H8_Å": 1.7, "bonded": "Ti to 1 N and 4 Ti; I to 1 Ti (×2); N to 1 Ti"}}, "at_the_top": {"bonds_to_the_slab_Å": {"Ti1–N(s)": [2.14], "Ti1–Ti(s)": [2.9, 3.15, 3.31, 3.35], "I2–Ti(s)": [2.85], "I3–Ti(s)": [3.27], "I4–Ti(s)": [2.85], "N6–Ti(s)": [1.98]}, "own_bonds_Å": {"Ti1–I2": 2.94, "Ti1–I3": 3.18, "Ti1–I4": 2.74, "Ti1–I5": 2.79, "Ti1–N6": 1.84, "N6–H7": 1.02, "I3–H8": 1.72}, "bader_charge_e": -0.86, "bader_charges_e": {"Ti1": 1.67, "I2": -0.57, "I3": -0.09, "I4": -0.49, "I5": -0.52, "N6": -1.25, "H7": 0.38, "H8": 0.01}, "work_function_eV": {"clean": 3.17, "with_it": 5.09}, "d_band_centre_of_the_bonded_atoms_when_clean_eV": 0.79, "largest_move_of_a_slab_atom_Å": 0.26, "wavenumbers_cm-1": "209i 22 31 35 40 54 59 71 78 94 103 106 155 174 202 230 264 410 466 521 651 678 1462 3404", "structure_Å": "Ti1 0.00 0.00 2.31; I2 -2.79 -0.78 2.81; I3 0.62 -3.03 3.05; I4 -0.69 2.62 2.75; I5 0.42 -0.24 5.06; N6 1.81 0.26 2.08; H7 2.56 0.36 2.78; H8 0.63 -4.09 1.70; Ti(s) -0.67 2.00 -0.02; Ti(s) 1.86 0.29 0.10; Ti(s) -2.36 -0.56 0.00; Ti(s) 0.18 -2.26 -0.10; N(s) -0.24 -0.14 0.19"}}, "run_times": ["a search for a fragment's poses with the learned potential PET-MAD (103 atoms): 749 s on 16 vCPUs (Intel Xeon).", "a search for a step's saddles with the learned potential PET-MAD (104 atoms): 2,828 s on 16 vCPUs (AMD EPYC).", "rev-vdW-DF2 search for a saddle and its ends in our DFT code, with the learned potential PET-MAD choosing the steps (104 atoms): 1,731 s on 16 vCPUs (AMD EPYC).", "rev-vdW-DF2 relaxation of a slab in our DFT code (96 atoms): 72 s on 16 vCPUs (Intel Xeon).", "rev-vdW-DF2 single point on a slab in our DFT code, with a search for lower electronic states, 3 runs (96 to 104 atoms): 53 to 348 s each on 16 vCPUs (AMD EPYC, Intel Xeon).", "r²SCAN+rVV10 single point on a slab in our DFT code, with a search for lower electronic states, 2 runs (96 to 104 atoms): 141 to 248 s each on 16 vCPUs (AMD EPYC, Intel Xeon).", "optB88-vdW single point on a slab in our DFT code, with a search for lower electronic states, 2 runs (96 to 104 atoms): 53 to 80 s each on 16 vCPUs (AMD EPYC, Intel Xeon).", "RPBE single point on a slab in our DFT code, with a search for lower electronic states, 2 runs (96 to 104 atoms): 55 to 125 s each on 16 vCPUs (AMD EPYC, Intel Xeon).", "searches for saddles and their ends with a learned potential, and not DFT (104 atoms): 20 s on one shared H100.", "rev-vdW-DF2 force constants of an adsorbate by finite differences in our DFT code, 2 runs (104 atoms): 330 to 812 s each on 16 vCPUs (AMD EPYC)."]}